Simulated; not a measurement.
{"formula": "MgFeInO4", "space_group": "Imma", "property": "altermagnetism and spin splitting", "method": {"name": "r²SCAN+U (U = 2.5 eV on Fe)", "program": "dft", "known_error": "Its classing of a given order agreed with a second analysis for all 137 antiferromagnets in our tests, so it is as sure as the calculated order and structure."}, "notes": ["In the calculated order, spins are opposed in all of the Fe–Fe pairs at 3.68 Å and in none at 3.81 Å. The real crystal's pattern can be another.", "The remaining notes are on the crystal's structure and ground state.", "In our tests on oxides, the gap in r²SCAN with a U missed measured ones by 0.5 eV on average, and was about as often too wide as too narrow.", "r²SCAN+U can choose the wrong magnetic order, or give one to a crystal that really has none."], "values": {"is_altermagnet": false, "largest_spin_moment_within_a_sphere_μB": 3.86}, "structure": {"cell": {"a": 6.074, "b": 6.185, "c": 8.61}, "sites": [["Mg", "4c", 0.25, 0.25, 0.25], ["Fe", "4e", 0, 0.25, 0.6294], ["In", "4a", 0, 0, 0], ["O", "8h", 0, 0.0105, 0.2498], ["O", "8i", 0.2479, 0.25, 0.0069]], "relaxed_in": "r²SCAN+U (U = 2.5 eV on Fe)", "starting_structure": "a calculated one from the Alexandria database"}, "ground_state": {"method": "r²SCAN+U", "program": "dft", "energy_above_hull_meV_per_atom": 54, "magnetic_order": "antiferromagnetic"}, "notes_on_the_results": {"notes": ["It isn't an altermagnet, since a translation takes one spin's atoms to the other's, which makes the two spins' bands the same at every k-point. None of the orders that were searched is one."]}}